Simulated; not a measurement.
{"formula": "BaCaAl4O8", "space_group": "Imm2", "property": "Seebeck coefficient against doping and temperature", "of": {"carriers": "electrons"}, "method": {"name": "Boltzmann equation at a constant relaxation time, on HSE06's bands with spin–orbit coupling, as our own script fitted them to its levels and r²SCAN's", "program": "The DFT code and BoltzTraP2 26.3.1", "known_error": "In our only tests with gaps over 1 eV in r²SCAN, on three oxides and TiCoSb, whose gaps reach 2.2 eV, it fell short of all 14 measured coefficients, typically by a third."}, "notes": ["BoltzTraP2 interpolated the bands from 105 k-points that symmetry leaves distinct, and misses further points near the edges by about 1 meV.", "Each mass is that of one parabolic band with as many electrons and the same conductivity or Seebeck coefficient.", "The values without an axis are for grains of all orientations side by side.", "While one sign of carrier conducts, the coefficient depends on how the relaxation time changes with energy, and not on its length. The second set of values has scattering in proportion to the density of states, which in doped crystals missed measurements by more, nearly always falling short, and sometimes had the wrong sign.", "The highest power factor is sought among the dopings of 10¹⁷ to 10²¹ per cm³ that give the coefficient the carriers' own sign, and leave the Fermi level within 0.5 eV of the gap.", "Doping only moves the Fermi level in the static crystal's bands, which is crude at 10²¹ per cm³. Phonon drag and polarons are left out, and whether the crystal can be so doped or so heated isn't calculated.", "The remaining notes are on the crystal's structure and ground state.", "The gap in r²SCAN is typically 20 to 30% too narrow, by our tests."], "caution": "Some of these results are doubtful; see the notes after them.", "structure": {"cell": {"a": 8.147, "b": 9.03, "c": 5}, "sites": [["Ba", "2a", 0, 0, 0], ["Ca", "2b", 0, 0.5, 0.4321], ["Al", "8e", 0.2047, 0.333, 0.9572], ["O", "4c", 0.2046, 0, 0.5592], ["O", "4d", 0, 0.3304, 0.0639], ["O", "8e", 0.2077, 0.3253, 0.6048]], "relaxed_in": "r²SCAN", "starting_structure": "a calculated one, made by putting other elements into a structure from the Materials Project or the Crystallography Open Database and relaxing it with the learned potential PET-OMat"}, "values": {"net_doping_per_cm3": [1e+18, 1e+19, 1e+20, 1e+21], "seebeck_coefficient_microvolt_per_K": {"300 K": [-378, -190, -58, null], "600 K": [-469, -274, -107, null], "900 K": [-522, -326, -146, null]}, "seebeck_coefficient_with_scattering_by_density_of_states_microvolt_per_K": {"300 K": [-330, -149, -37, null], "600 K": [-420, -228, -73, null], "900 K": [-472, -277, -104, null]}, "seebeck_coefficient_by_axis_microvolt_per_K": {"a": {"300 K": [-378, -190, -58, null], "600 K": [-469, -274, -107, null], "900 K": [-522, -326, -146, null]}, "b": {"300 K": [-378, -190, -57, null], "600 K": [-468, -274, -107, null], "900 K": [-522, -326, -146, null]}, "c": {"300 K": [-379, -190, -58, null], "600 K": [-469, -275, -107, null], "900 K": [-523, -326, -146, null]}}, "conductivity_over_relaxation_time_1e18_per_ohm_m_s": {"300 K": [0.068, 0.67, 6.4, null], "600 K": [0.066, 0.66, 6.3, null], "900 K": [0.064, 0.64, 6.2, null]}, "conductivity_over_relaxation_time_by_axis_1e18_per_ohm_m_s": {"a": {"300 K": [0.064, 0.63, 6.0, null], "600 K": [0.062, 0.61, 5.9, null], "900 K": [0.06, 0.6, 5.8, null]}, "b": {"300 K": [0.071, 0.71, 6.7, null], "600 K": [0.069, 0.69, 6.6, null], "900 K": [0.067, 0.67, 6.5, null]}, "c": {"300 K": [0.069, 0.68, 6.5, null], "600 K": [0.067, 0.67, 6.4, null], "900 K": [0.065, 0.65, 6.3, null]}}, "fermi_level_above_the_conduction_band_bottom_eV": {"300 K": [-0.05, 0.02, 0.18, null], "600 K": [-0.15, -0.02, 0.17, null], "900 K": [-0.28, -0.09, 0.15, null]}, "conductivity_mass_in_electron_masses": {"300 K": [0.42, 0.42, 0.44, null], "600 K": [0.43, 0.43, 0.45, null], "900 K": [0.44, 0.44, 0.46, null]}, "seebeck_mass_in_electron_masses": {"300 K": [0.41, 0.41, 0.42, null], "600 K": [0.41, 0.41, 0.42, null], "900 K": [0.42, 0.42, 0.42, null]}, "highest_power_factor_over_relaxation_time_1e10_W_per_m_K2_s": {"300 K": 2.6, "600 K": 7.4, "900 K": 13}, "doping_at_that_power_factor_per_cm3": {"300 K": 2e+19, "600 K": 7e+19, "900 K": 1e+20}, "seebeck_coefficient_at_that_power_factor_microvolt_per_K": {"300 K": -131, "600 K": -133, "900 K": -136}, "gap_of_these_bands_eV": 6.34}, "ground_state": {"method": "r²SCAN", "program": "dft", "energy_above_hull_meV_per_atom": 0, "magnetic_order": "none"}, "notes_on_the_results": {"notes": ["The bands are r²SCAN's, corrected by a fit to HSE06's own levels at 46 k-points. Near the edges the fit misses a point that is left out of it by about 1 meV, on average.", "The bands have a gap of 6.34 eV, against a gap of 5.35 eV in r²SCAN with spin–orbit coupling.", "Within 0.3 eV of their bottom, the conduction bands have minima at Γ (one valley).", "A null Seebeck coefficient at one doping is where the Fermi level would lie over 0.5 eV beyond the gap, which wasn't calculated."]}, "run_times": {"this_property": ["r²SCAN+SOC single point with band energies, 4 runs (14 atoms, 45 k-points): from 8 s (bands at 12 k-points) to 37 s (bands at 67 k-points) on 16 vCPUs (Intel Xeon), summing to 90 s.", "Gaussian-process model of a hybrid's correction to the bands, 3 runs: 2 s each on 4 vCPUs (AMD EPYC), summing to 6 s.", "HSE06+SOC single point with band energies, 2 runs (14 atoms, 32 k-points, light settings): 1.9 min (bands at 15 k-points) and 3.8 min (bands at 19 k-points) on 16 vCPUs (Intel Xeon).", "BoltzTraP2, band interpolation and Boltzmann transport (14 atoms, 22 bands, 105 irreducible k-points): 8 s on 4 vCPUs (AMD EPYC).", "BoltzTraP2, band interpolation and search for valleys (14 atoms, 22 bands, 105 irreducible k-points): 4 s on 4 vCPUs (AMD EPYC).", "Together these used 1.9 vCPU-hours."]}}